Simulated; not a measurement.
{"formula": "YFe4Si6", "space_group": "I-42m", "property": "magnetic ground state among collinear orders", "method": {"name": "r²SCAN", "program": "dft", "known_error": "On metals of V to Ni other than oxides and halides in our tests, it told rightly whether a magnet has a net moment or is an antiferromagnet in 82 of 96, made strong magnets' net moments 14% too large on average, and gave moments to 13 of 22 that have no magnetic order. Its competing phases and elements may have used any of our builds. Put on one zero, their energies agreed within 0.13 meV per atom in nine of ten, but about one magnetic run in fifty ended in another state."}, "notes": ["The moments are spins alone, and a site's is that within a sphere whose radius is about 0.4 of its atom's shortest bond.", "r²SCAN puts the magnetic metals Cr, Fe and Co too low in energy beside many of their compounds, so one that has been made can seem unstable, most of all where that element is among its competing phases.", "Plain r²SCAN's moments in the antiferromagnetic metals that we tested were about right where the measured ones are large, but 1 to 2 μB too high where those are about 2 μB or less. Plain r²SCAN also gives moments, small or large, to many metals that have no magnetic order."], "caution": "Some of these results are doubtful; see the notes after them.", "structure": {"cell": {"a": 6.013, "c": 8.356}, "sites": [["Y", "2a", 0, 0, 0], ["Fe", "8i", 0.1612, 0.1612, 0.4106], ["Si", "4c", 0, 0.5, 0], ["Si", "8i", 0.1871, 0.1871, 0.6987]], "relaxed_in": "r²SCAN", "starting_structure": "a calculated one from the Open Quantum Materials Database"}, "values": {"magnetic_order": "antiferromagnetic", "kind_of_order_is_decided_in_this_method": true, "net_moment_μB_per_formula_unit": 0.0, "site_moments_μB": {"Fe": [0.68, -0.68, 0.56, -0.56]}, "list_of_orders": [{"order": "the ground state's order (spins opposed in none of the Fe–Fe pairs at 2.44 Å, half at 4.16 Å and half at 4.43 Å)", "energy_meV_per_magnetic_atom": -5.3}, {"order": "spins opposed in none of the Fe–Fe pairs at 2.44 Å, 1/4 at 4.16 Å and 1/4 at 4.43 Å (0.4 μB on Fe)", "energy_meV_per_magnetic_atom": -0.2}, {"order": "parallel spins (0.3 μB on Fe)", "energy_meV_per_magnetic_atom": 0}, {"order": "spins opposed in none of the Fe–Fe pairs at 2.44 Å, all at 4.16 Å and all at 4.43 Å (0.4 μB on Fe)", "energy_meV_per_magnetic_atom": 16.1}, {"order": "spins opposed in all of the Fe–Fe pairs at 2.44 Å, all at 4.16 Å and none at 4.43 Å (0.2 μB on Fe)", "energy_meV_per_magnetic_atom": 30}]}, "ground_state": {"method": "r²SCAN", "program": "dft", "energy_above_hull_meV_per_atom": 115}, "notes_on_the_results": {"notes": ["By their coarse meshes of k-points, the list's energies can be several meV off.", "Spins are parallel out to 2.74 Å, and opposed in half of the Fe–Fe pairs at 4.17 Å and in all at 4.34 Å. The spins form (110) layers 1.5 Å apart, three up and three down.", "This is the lowest state found from 17 collinear starts. The list's distances and energies, per Fe, are from rougher runs with fewer k-points, on the structure relaxed from parallel spins. With the two compared states relaxed and with the full k-points, this state lies 6.4 meV per Fe below parallel spins. The list leaves out further states, from +22 up.", "In its magnetic order, a distortion shifts atoms by up to 0.03 Å, which is averaged out in the structure that is given."]}}